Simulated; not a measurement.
{"formula": "SrCu6Al", "space_group": "Immm", "property": "optical response and colour of a metal", "method": {"name": "r²SCAN", "program": "dft", "known_error": "In our tests on 21 metals, its reflectance near 633 nm missed the measured one by 4 percentage points in the median, but by 19 to 28 in copper, TiN and AuAl₂, and in an earlier test by 38 in VN."}, "notes": ["The spectrum is that of independent particles, without local fields or spin–orbit coupling. The free electrons' damping isn't calculated, but taken as 0.1 eV. The transitions between bands are smeared by 0.1 eV, and their lifetimes, which would smooth peaks and dips, are left out.", "A reflectance is a flat surface's at normal incidence, and the colour is that of its mirror reflection in daylight. They and ε are means over polarisations. The film is free-standing and has that mean ε, and the sunlight is AM1.5G. The sphere is far smaller than the wavelength, and a value for a range is a mean over photon energy.", "r²SCAN puts the filled d bands of Cu too high, so any transitions from them begin too low, in a true metal by some tenths of an eV.", "The lowest plasmon is taken as the first energy at which ε₁ rises through zero with an ε₂ under 2, or under 5 if that zero is sharp. The strongest peak of energy loss can lie far higher. Over 8 eV ε₁ often grazes zero, so the plasmon can be many eV wide, and another zero could have counted. Its energy hasn't been tested against measurement."], "structure": {"cell": {"a": 4.206, "b": 5.882, "c": 10.546}, "sites": [["Sr", "2a", 0, 0, 0], ["Cu", "4j", 0.5, 0, 0.369], ["Cu", "8l", 0, 0.2105, 0.3007], ["Al", "2c", 0.5, 0.5, 0]], "relaxed_in": "r²SCAN", "starting_structure": "a calculated one from the Alexandria database"}, "values": {"unscreened_plasma_energy_of_free_electrons_eV": 5.87, "least_unscreened_plasma_energy_over_polarisations_eV": 4.33, "polarisation_of_plasmon_and_onset": "along a", "lowest_plasmon_eV": 11.29, "interband_onset_eV": null, "reflectance_percent": {"450 nm": 59, "550 nm": 67, "633 nm": 75, "650 nm": 76}, "permittivity_at_633_nm": {"ε1": -13, "ε2": 9.6}, "interband_ε2": {"0.5 eV": 90, "0.75 eV": 39, "1 eV": 20, "1.25 eV": 19, "1.5 eV": 18, "2 eV": 8.8, "3 eV": 5.7, "5 eV": 4.5}, "plasmonic_quality_−ε1/ε2_at_633_nm": 1.4, "colour_CIELAB": {"L*": 86, "a*": 3, "b*": 7, "C*": 8}, "sunlight_absorbed_by_an_opaque_piece_percent": 26, "daylight_through_a_10_nm_film_percent": 39, "width_of_hyperbolic_range_eV": 0.0, "absorption_of_a_small_sphere_in_water_um2_per_um3": {"400 to 700 nm": 29, "700 to 1350 nm": 3.1}, "mean_interband_ε2_from_800_to_2500_nm": 32}, "ground_state": {"method": "r²SCAN", "program": "dft", "energy_above_hull_meV_per_atom": 68, "magnetic_order": "none"}, "notes_on_the_results": {"notes": ["The free electrons' plasma energy is 5.87 eV (7.2 along a, 4.3 along b and 5.8 along c). The plasmon is given for light polarised along a, where the crystal conducts best. With the transitions between bands, the lowest plasmon lies at 11.29 eV, where that polarisation's ε₁ rises through zero and ε₂, with the free electrons' part, is 1.1.", "For light polarised along a, the ε₂ of the transitions between bands is already over 1 at 0.3 eV, the lowest energy that is looked at, so no onset is given. A clear window, in which it stays under 1 just above the plasmon, is looked for only where the plasmon lies under 5 eV.", "At 633 nm, depending on the polarisation, it reflects 75% along a, 73% along b and 77% along c, a contrast of 4 points.", "The absorption of a small sphere of it in water has no strong, clear peak between 0.5 and 5 eV, but rises to 103 μm² per μm³ by 5 eV. The sphere's plasmon needs ε₁ near −3.5 and a small ε₂."]}, "run_times": {"this_property": ["r²SCAN single point with independent-particle optics (8 atoms, 480 k-points, 240-point k-mesh for the optics, 111 bands, k·p interpolation between the k-points): 82 s on 4 vCPUs (Intel Xeon)."]}}